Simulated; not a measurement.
{"property": "energy of a planar fault", "host": "CdS", "host_structure": "zinc-blende", "fault": "shifted antiphase boundary on (1 1 0)", "series": ["The shifted antiphase boundary on (1 1 0) in zinc-blende crystals", "Planar faults in zinc-blende CdS"], "definition": "The energy is the excess over the perfect crystal, for each unit of the fault's area. The two elements change places across the boundary, and one side is shifted by 1/4[1 -1 2], so that as built no like atoms bond. As it relaxed, its two sides moved 0.4 Å sideways from the ideal structure's.", "method": "r²SCAN, with plane waves and PAW, in a periodic cell of 56 atoms with no vacuum, and two boundaries in its 59 Å. The learned potential PET-MAD relaxed 4 shaken starts, and 4 in cells doubled in the plane. r²SCAN relaxed the ideal structure, the potential's lowest and a shake of the best, with the atoms and the cell's third vector free. No atom was added or removed. The plane waves faded out smoothly about a cutoff of 390 eV, with Gaussian smearing of 0.01 eV, and energies are taken to zero width. It was relaxed on 7×5×1 k-points, and its energy is on 11×8×1. The DFT code's search for lower electronic states ran on each final structure, and included magnetic ones. HSE06, PBEsol and LDA repeated it as single points on r²SCAN's structures, at 300, 300 and 300 eV. The structures were scaled by 0.991 for PBEsol and 0.980 for LDA, which brings the pure host to that functional's own volume. HSE06 took the coarser mesh, and its energies add r²SCAN's change from that to the finer one. TASK gave band edges alone. There is no spin–orbit coupling, and no vibration or temperature. Neighbours are listed out to 3.10 Å, or to 1.22 times the nearest one's distance if that is more.", "known_errors": "Boundaries of this sort haven't been checked against measurements. Cells half as long again moved 14 faults' energies by 1.2 mJ/m² (0.5%) on average, and at most by 9 (2.5%). A search with about three times the starts changed none of 19 boundaries drawn at random.", "fault_energy_mJ_per_m2": {"r2SCAN": 352, "HSE06": 335, "PBEsol": 348, "LDA": 406}, "agreement": "The methods agree on the sign. They span 71, or 20% of their mean size.", "band_edges": {"about": "These are one-electron levels of the repeated cell, with no exciton. Each shift is from the perfect crystal's edge, aligned by the atoms' potentials midway between faults, and a narrowing over the gap means that the bands overlap. r²SCAN looked for the edges at the crystal's valleys and along lines of the plane's zone, and the other functionals took its best k-points, which are in the cell's first two reciprocal vectors. A share is a level's within 4 Å of a fault's middle, where 29% of the atoms lie. A level that the fault binds weakly or repels depends on the faults' spacing. A shift away from the gap comes from the repetition, and a lone fault has none. Against 12 measured falls of an exciton's energy at stacking faults, HSE06's narrowing had a median error of 23% (0.03 eV). It was within 15% for six of seven faults in 4H-SiC and 78% too large for the (4,1) fault, and 31 to 52% too small in GaN, ZnO and GaAs. Other boundaries' levels weren't checked. Cells half as long again moved five narrowings by 0.02 eV (14%) on average, and more than doubled 3C-SiC's, which is polar.", "HSE06": {"perfect_gap_eV": 2.108, "narrowing_eV": 0.065, "last_filled_level": {"shift_eV": 0.113, "share_near_a_fault": 0.89, "k_in_the_plane": [0.0, 0.0]}, "first_empty_level": {"shift_eV": 0.048, "share_near_a_fault": 0.23, "k_in_the_plane": [0.0, 0.0]}}, "r2SCAN": {"perfect_gap_eV": 1.55, "narrowing_eV": 0.058, "last_filled_level": {"shift_eV": 0.105, "share_near_a_fault": 0.89, "k_in_the_plane": [0.0, 0.0]}, "first_empty_level": {"shift_eV": 0.047, "share_near_a_fault": 0.23, "k_in_the_plane": [0.0, 0.0]}}, "TASK": {"perfect_gap_eV": 2.653, "narrowing_eV": 0.068, "last_filled_level": {"shift_eV": 0.116, "share_near_a_fault": 0.9, "k_in_the_plane": [0.0, 0.0]}, "first_empty_level": {"shift_eV": 0.048, "share_near_a_fault": 0.21, "k_in_the_plane": [0.0, 0.0]}}, "agreement_on_the_narrowing": "The methods agree on the sign. They span 0.01, or 16% of their mean size."}, "at_the_fault_r2SCAN": {"energy_for_each_cell_of_the_plane_meV": 537.1, "area_of_that_cell_ang2": 24.43, "on_the_coarser_mesh_mJ_per_m2": 352, "expansion_along_the_normal_ang": 0.385, "nearest_inequivalent_atoms": [{"element": "Cd", "height_ang": -5.41, "neighbours_ang": "3 S at 2.542, 1 S at 2.550", "bader_charge_e": 0.94}, {"element": "S", "height_ang": -5.37, "neighbours_ang": "3 Cd at 2.544, 1 Cd at 2.558", "bader_charge_e": -0.94}, {"element": "S", "height_ang": -3.35, "neighbours_ang": "1 Cd at 2.500, 2 Cd at 2.535, 1 Cd at 2.550", "bader_charge_e": -0.93}, {"element": "Cd", "height_ang": -3.28, "neighbours_ang": "1 S at 2.521, 2 S at 2.535, 1 S at 2.558", "bader_charge_e": 0.94}, {"element": "Cd", "height_ang": -1.39, "neighbours_ang": "1 S at 2.500, 2 S at 2.543, 1 S at 2.637", "bader_charge_e": 0.94}, {"element": "S", "height_ang": -1.2, "neighbours_ang": "1 Cd at 2.521, 2 Cd at 2.543, 1 Cd at 2.637", "bader_charge_e": -0.96}]}, "starts_on_the_coarser_mesh_r2SCAN": [{"start": "the ideal structure", "atoms": 56, "energy_mJ_per_m2": 352, "sideways_move_from_the_ideal_ang": 0.43, "ended": "as the one given"}, {"start": "the potential's lowest", "atoms": 56, "energy_mJ_per_m2": 352, "sideways_move_from_the_ideal_ang": 0.44}, {"start": "a shake of the best", "atoms": 56, "energy_mJ_per_m2": 352, "sideways_move_from_the_ideal_ang": 0.44}], "perfect_crystal_r2SCAN": {"space_group": "F-43m (216)", "unstrained_cell_to_which_the_indices_refer": {"a_ang": 5.878, "b_ang": 5.878, "c_ang": 5.878, "alpha": 90.0, "beta": 90.0, "gamma": 90.0}, "bulk_modulus_at_fixed_shape_and_sites_GPa": 61, "unstrained_gap_eV": 1.55, "atoms": [{"element": "Cd", "neighbours_ang": "4 S at 2.545", "bader_charge_e": 0.94}, {"element": "S", "neighbours_ang": "4 Cd at 2.545", "bader_charge_e": -0.94}]}, "structure_r2SCAN": {"space_group": "Pnma (62)", "cell_ang": [[4.156, 0.0, 0.0], [0.0, 5.878, 0.0], [0.0, 0.0, 58.956]], "atoms_ang": ["Cd 2.078 3.156 0.650", "S 0.000 4.626 0.657", "Cd 0.000 0.217 2.736", "S 2.078 1.686 2.728", "Cd 2.078 3.157 4.803", "S 0.000 4.627 4.815", "Cd 0.000 0.215 6.899", "S 2.078 1.685 6.879", "Cd 2.078 3.165 8.943", "S 0.000 4.630 8.982", "Cd 0.000 0.219 11.078", "S 2.078 1.668 11.007", "Cd 2.078 3.219 12.968", "S 0.000 4.673 13.158", "S 2.078 2.674 15.549", "Cd 0.000 4.128 15.739", "S 0.000 -0.199 17.700", "Cd 2.078 1.251 17.629", "S 2.078 2.717 19.725", "Cd 0.000 4.182 19.764", "S 0.000 -0.215 21.828", "Cd 2.078 1.254 21.808", "S 2.078 2.720 23.892", "Cd 0.000 4.190 23.904", "S 0.000 -0.217 25.979", "Cd 2.078 1.253 25.971", "S 2.078 2.721 28.051", "Cd 0.000 4.191 28.057", "S 0.000 -0.217 30.134", "Cd 2.078 1.252 30.128", "S 2.078 2.722 32.206", "Cd 0.000 4.192 32.214", "S 0.000 -0.218 34.293", "Cd 2.078 1.251 34.281", "S 2.078 2.724 36.357", "Cd 0.000 4.193 36.377", "S 0.000 -0.222 38.459", "Cd 2.078 1.243 38.421", "S 2.078 2.740 40.485", "Cd 0.000 4.189 40.555", "S 0.000 -0.265 42.636", "Cd 2.078 1.189 42.446", "Cd 0.000 0.280 45.216", "S 2.078 1.734 45.026", "Cd 2.078 3.157 47.107", "S 0.000 4.607 47.177", "Cd 0.000 0.226 49.242", "S 2.078 1.692 49.203", "Cd 2.078 3.154 51.286", "S 0.000 4.623 51.306", "Cd 0.000 0.218 53.382", "S 2.078 1.688 53.370", "Cd 2.078 3.155 55.449", "S 0.000 4.625 55.457", "Cd 0.000 0.217 57.535", "S 2.078 1.687 57.528"]}, "run_times": ["r²SCAN relaxation of the perfect crystal, in the DFT code (2 atoms): 7 s on 8 vCPUs (AMD EPYC).", "a search of a boundary's structures on the learned potential PET-MAD (56 atoms): 96 s on 16 vCPUs (AMD EPYC).", "r²SCAN relaxation of a fault, with single points of it and of the perfect crystal, in the DFT code (56 atoms): 1,867 s on 16 vCPUs (AMD EPYC 9755).", "HSE06 single points on r²SCAN's structures, in the DFT code (56 atoms): 1,058 s on 16 vCPUs (Intel Xeon).", "PBEsol search for the perfect crystal's volume, in the DFT code (2 atoms): 15 s on 8 vCPUs (Intel Xeon).", "PBEsol single points on r²SCAN's structures, in the DFT code (56 atoms): 108 s on 16 vCPUs (AMD EPYC).", "LDA search for the perfect crystal's volume, in the DFT code (2 atoms): 14 s on 8 vCPUs (Intel Xeon).", "LDA single points on r²SCAN's structures, in the DFT code (56 atoms): 483 s on 16 vCPUs (Intel Xeon).", "TASK single points on r²SCAN's structures, in the DFT code (56 atoms): 651 s on 16 vCPUs (AMD EPYC 9755)."]}